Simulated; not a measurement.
{"series": "N2H4* → NH2NH* + H* on Ru(10-15)", "what_changes": "the layer that covers the face", "about": "These values are gathered from the members' own records, and the series may have further members that aren't given here. A pair of members is compared in the methods that have both. The methods disagree on it if two put it in opposite orders, each by more than any stated margin, and it's otherwise too close to tell if one is within that margin. Signs are counted likewise. A percentage is null where the mean size is within the margin. Agreement between methods doesn't show that they're right.", "quantities": [{"quantity": "the top above the free molecule, in eV", "methods_and_checks": ["Plane-wave PAW DFT. rev-vdW-DF2 made the structures and vibrations, from starts that learned potentials proposed, and r²SCAN+rVV10, optB88-vdW and RPBE are single points on those structures. optB88-vdW is close kin to rev-vdW-DF2, so their agreement shows little. RPBE has no dispersion, so it binds large fragments too weakly, to the slab and to each other. A star marks what is adsorbed. Energies are electronic, with no zero-point energy unless they say so. PET-MAD ran with D3 dispersion. A covered cell keeps its whole layer, and no barrier to getting through that is counted. Against 15 barriers of small molecules on Ru, Rh, Ir and NiAl, derived from measurements (three are those of functionals that match molecular beams, one of them RPBE), the mean absolute error was 0.41 eV (46% of the mean size) in rev-vdW-DF2, 0.50 (55%) in r²SCAN+rVV10, 0.35 (39%) in optB88-vdW and 0.16 (18%) in RPBE. On average rev-vdW-DF2 put the 7 from the gas 0.56 eV (77%) too low, the 5 splittings on the surface 0.29 eV (31%) too low and the 3 recombinations 0.28 eV (22%) too high. In rev-vdW-DF2, 29 differences between them of over 0.2 eV (0.87 on average) were 58% off, and 86% had the right sign. So rev-vdW-DF2 missed our pass mark (0.2 eV and 25%, with differences under 50% off and 85% right in sign). RPBE met it. Trends between faces are barely tested. No measured case had a halogen, a precursor or a large ligand, or was on Mo or a silicide. That check is of clean faces. Among spectators only two values were checked, water's binding among O on Ru and CO's barrier to burning among O on Rh (with 0.44 of a layer, against the measured 0.5), and the mean absolute error was 0.18 eV (20% of the mean size) in rev-vdW-DF2, 0.33 (37%) in r²SCAN+rVV10, 0.18 (21%) in optB88-vdW and 0.27 (30%) in RPBE. These are too few for a pass."], "members": [{"member": "none", "rev-vdW-DF2": -1.37, "r²SCAN+rVV10": -1.5, "optB88-vdW": -1.28, "RPBE": -0.39}, {"member": "cymene*, 1 in the cell, or 0.6 a nm² (cymene is p-cymene, C10H14)", "note": "Its own record lists doubts.", "rev-vdW-DF2": -1.3, "r²SCAN+rVV10": -1.38, "optB88-vdW": -1.22, "RPBE": -0.22}, {"member": "chd*, 2 in the cell, or 1.2 a nm² (chd is 1,3-cyclohexadiene, C6H8)", "note": "Its own record lists doubts.", "rev-vdW-DF2": -0.96, "r²SCAN+rVV10": -1.07, "optB88-vdW": -0.83, "RPBE": 0.25}, {"member": "dmbd*, 2 in the cell, or 1.2 a nm² (dmbd is 2,3-dimethylbutadiene, C6H10)", "note": "Its own record lists doubts.", "rev-vdW-DF2": -1.25, "r²SCAN+rVV10": -1.38, "optB88-vdW": -1.18, "RPBE": -0.24}, {"member": "dmpd*, 2 in the cell, or 1.2 a nm² (dmpd is 2,4-dimethylpentadienyl, C7H11)", "note": "Its own record lists doubts.", "rev-vdW-DF2": -1.09, "r²SCAN+rVV10": -1.15, "optB88-vdW": -1.1, "RPBE": -0.12}, {"member": "(Cp)*, 3 in the cell, or 1.8 a nm² (Cp is cyclopentadienyl, C5H5)", "note": "Its own record lists doubts.", "rev-vdW-DF2": -1.09, "optB88-vdW": -1.02, "RPBE": 0.02}, {"member": "(EtCp)*, 3 in the cell, or 1.8 a nm² (EtCp is ethylcyclopentadienyl, C7H9)", "note": "Its own record lists doubts.", "rev-vdW-DF2": -0.85, "r²SCAN+rVV10": -0.91, "optB88-vdW": -0.81, "RPBE": 0.34}, {"member": "PhEt*, 3 in the cell, or 1.8 a nm² (PhEt is ethylbenzene, C8H10)", "note": "Its own record lists doubts.", "rev-vdW-DF2": -0.81, "r²SCAN+rVV10": -0.84, "optB88-vdW": -0.72, "RPBE": 0.02}, {"member": "acac*, 3 in the cell, or 1.8 a nm² (acac is acetylacetonate, C5H7O2)", "note": "Its own record lists doubts.", "rev-vdW-DF2": -1.69, "r²SCAN+rVV10": -1.88, "optB88-vdW": -1.51, "RPBE": -0.19}, {"member": "tmm*, 3 in the cell, or 2.2 a nm² (tmm is trimethylenemethane, C4H6)", "note": "Its own record lists doubts. ", "r²SCAN+rVV10": -1.32, "optB88-vdW": -1.18, "RPBE": -0.24}, {"member": "Me-amd*, 4 in the cell, or 2.4 a nm² (Me-amd is N,N'-dimethylacetamidinate, C4H9N2)", "note": "Its own record lists doubts.", "rev-vdW-DF2": -0.64, "r²SCAN+rVV10": -0.75, "optB88-vdW": -0.56, "RPBE": 0.8}, {"member": "C2H5*, 8 in the cell, or 5.9 a nm²", "note": "Its own record lists doubts. ", "rev-vdW-DF2": -0.21, "r²SCAN+rVV10": -0.43, "optB88-vdW": -0.06, "RPBE": 1.36}, {"member": "NH*, 12 in the cell, or 8.9 a nm²", "note": "Its own record lists doubts.", "rev-vdW-DF2": -0.39, "r²SCAN+rVV10": -0.54, "optB88-vdW": -0.22, "RPBE": 1.04}, {"member": "O*, 12 in the cell, or 8.9 a nm²", "note": "Its own record lists doubts. ", "rev-vdW-DF2": -0.83, "r²SCAN+rVV10": -0.96, "optB88-vdW": -0.8, "RPBE": 0.32}]}]}